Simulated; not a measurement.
{"formula": "Ba3Ir4Ga4", "space_group": "I-43m", "property": "Bader charges", "method": {"name": "r²SCAN, with Bader's analysis of the density", "program": "our DFT code", "known_error": "In our tests on over 100 crystals, our DFT code's and VASP's mean charges of an element differed by 0.01 e in the median, and by about 0.3 e at most, in perchlorates, where our DFT code's match a calculation with all the electrons."}, "notes": ["A Bader charge is not an oxidation state: in a salt it's usually smaller, and in an alloy it also counts how the atoms share the space.", "Our own script averages the atoms' charges, and gives any maximum of the density on a bond between two like atoms of a non-metal or metalloid to those atoms.", "Electrons between the atoms, as in an electride, count as an atom's unless the density has a maximum there.", "The values leave out spin–orbit coupling."], "caution": "The crystal's structure or ground state is in some doubt; see the notes after the results.", "structure": {"cell": {"a": 7.893}, "sites": [["Ba", "6b", 0, 0.5, 0.5], ["Ir", "8c", 0.1268, 0.1268, 0.1268], ["Ga", "8c", 0.3086, 0.3086, 0.3086]], "relaxed_in": "r²SCAN", "starting_structure": "a calculated one, made by putting other elements into a structure from the Materials Project or the Crystallography Open Database and relaxing it with the learned potential PET-OMat"}, "values": {"mean_charges_e": {"Ba": 1.21, "Ir": -1.09, "Ga": 0.18}, "mean_basin_volumes_Å3": {"Ba": 25.4, "Ir": 24.3, "Ga": 18.1}}, "ground_state": {"method": "r²SCAN", "program": "our DFT code", "energy_above_hull_meV_per_atom": 54, "magnetic_order": "none"}, "notes_on_the_results": {"notes": ["The remaining notes are on the crystal's structure and ground state.", "Spin–orbit coupling takes the ground state's density of states at the Fermi level from 0.82 to 0.60 per eV per atom. So large a change may come from a sharp peak, and is then unreliable."]}, "run_times": {"this_property": ["Our DFT code, r²SCAN single point with Bader charges (11 atoms, 8×8×8 k-mesh): 38 s on 4 vCPUs (AMD EPYC)."]}}